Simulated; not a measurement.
{"formula": "NaBaCr2F9", "space_group": "P2_1/c", "property": "orbital make-up of the electronic states", "method": {"name": "r²SCAN+U (U = 1 eV on Cr), with Löwdin's projections of the states", "program": "our DFT code", "known_error": "In our tests on eleven compounds of Cr to Ni, VASP's U, which acts on other orbitals than our DFT code's, gave the d states 1 to 9 points more of the valence edge, in one made the lowest empty state another band's, and moved the d states' centre up by up to 0.4 eV and the anion's p down by up to 0.6 in the five where those were compared, while another choice of orbitals often changes a share by 10 to 60% of itself."}, "notes": ["Our DFT code projects the states on free atoms' orbitals, made orthogonal by Löwdin's method, and our own script averages over energy, so counts and shares are approximate.", "A shell's centre is the mean energy of the middle 80% of its filled states, over all its element's atoms, and its marks are the means around their 10% and 90% points. Its count includes its share of the bonds, so a formally empty shell has one too.", "What a shell has below the lowest energy that is counted, as in the 2s bands of N, O and F, is left out, so its count can be short.", "Energies are from the valence-band top, and states are counted down to −12 eV, or −17 for Ba 5p. A shell may have gaps between its marks, so its centre is a mean and needn't be a level. Weight in a distant band can pull a mark far out, and the centre too.", "The U lowers the filled states of the shell that it acts on and raises the empty ones, so these figures depend on its size.", "The shares of the highest filled and the lowest empty state are means over any states that are degenerate with them. Those within 0.3 eV can differ, since a flatter band nearby can outweigh that state.", "The rest of the states lies in shells that aren't named, such as most elements' outer s, or in no orbital, as between the atoms. Most metals' empty p shells aren't projected on, so their neighbours' counts and shares take in part of that weight.", "The empty d shell of Ba is projected on for the shares, and not for the counts.", "The d shell of Ba is wide enough to take in part of the neighbours' states, so its weight in the filled states can be too high.", "These states are calculated without spin–orbit coupling, which would split Ba 5p.", "The remaining notes are on the crystal's structure and ground state.", "In our tests on five chlorides and bromides, the gap in r²SCAN with a U was up to 1.5 eV too narrow. We have tested no fluoride, whose gap may be several eV too narrow.", "r²SCAN+U can choose the wrong magnetic order, or give one to a crystal that really has none."], "caution": "The crystal's structure or ground state is in some doubt; see the notes after the results.", "structure": {"cell": {"a": 5.397, "b": 17.342, "c": 8.946, "beta": 125.41}, "sites": [["Na", "4e", 0.0575, 0.0395, 0.307], ["Ba", "4e", 0.1595, 0.7148, 0.9333], ["Cr", "4e", 0.3097, 0.1215, 0.0904], ["Cr", "4e", 0.4939, 0.5795, 0.7285], ["F", "4e", 0.0869, 0.5754, 0.4993], ["F", "4e", 0.1089, 0.0815, 0.558], ["F", "4e", 0.1244, 0.208, 0.9379], ["F", "4e", 0.2835, 0.1649, 0.2733], ["F", "4e", 0.3011, 0.6626, 0.3005], ["F", "4e", 0.3209, 0.0671, 0.9044], ["F", "4e", 0.3294, 0.5806, 0.8634], ["F", "4e", 0.4992, 0.0322, 0.2478], ["F", "4e", 0.4912, 0.1871, 0.7808]], "relaxed_in": "r²SCAN+U (U = 1 eV on Cr)", "starting_structure": "a measured one from the Crystallography Open Database"}, "values": {"filled_shells": {"Ba 5p": {"electrons_per_atom": 6.0, "centre_eV": -10.2, "lower_mark_eV": -10.3, "upper_mark_eV": -9.1}, "Cr 3d": {"electrons_per_atom": 3.9, "centre_eV": -2.1, "lower_mark_eV": -5.5, "upper_mark_eV": -0.1}, "F 2p": {"electrons_per_atom": 5.7, "centre_eV": -3.63, "lower_mark_eV": -5.4, "upper_mark_eV": -2.3}}, "shares_within_0.3_eV_of_the_valence_band_top_percent": {"Cr 3d": 68, "F 2p": 28, "the rest": 4}, "shares_within_0.3_eV_of_the_conduction_band_bottom_percent": {"Cr 3d": 75, "F 2p": 16, "Ba 5d": 1, "the rest": 8}, "shares_of_the_highest_filled_state_percent": {"Cr 3d": 66, "F 2p": 31, "the rest": 3}, "shares_of_the_lowest_empty_state_percent": {"Cr 3d": 75, "F 2p": 15, "Ba 5d": 1, "the rest": 9}}, "ground_state": {"method": "r²SCAN+U", "program": "our DFT code", "energy_above_hull_meV_per_atom": 0, "magnetic_order": "antiferromagnetic", "kind_of_order_is_decided_in_this_method": false}, "notes_on_the_results": {"notes": ["The highest energy at which Ba 5p holds most of the states is −10.07 eV, and the next band begins 3.95 eV above that.", "The remaining notes are on the crystal's structure and ground state.", "The magnetic order is undecided, since the lowest states are too close to rank with confidence."]}, "run_times": {"this_property": ["Our DFT code, r²SCAN+U single point with density of states, 2 runs (52 atoms, 60 k-points, 352-point k-mesh for the density of states, spin-polarised): 18 to 20 min each on 16 vCPUs (AMD EPYC).", "Of these, the runs added for the analysis of the shells (methods run: r²SCAN+U) used 5.4 vCPU-hours.", "Of these, the runs added for the analysis of the band edges (methods run: r²SCAN+U) used 4.8 vCPU-hours.", "A calculation may also rest on runs that weren't added for it."]}}